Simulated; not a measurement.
{"formula": "Rh2IrPt", "space_group": "R-3m", "property": "electric field gradients and quadrupole couplings", "method": {"name": "r²SCAN", "program": "dft", "known_error": "These runs use's own PAW data, which differ from the ground state's."}, "notes": ["The gradients are for atoms at rest. Vzz is the tensor's principal value of largest size. A coupling is the size of eQVzz/h, for the isotope's tabulated quadrupole moment Q (Stone, IAEA, INDC(NDS)-0833, 2021).", "Spin–orbit coupling is left out, which can move the gradients at and beside Ir and Pt. In our tests it moved some heavy elements' by next to nothing, and Bi's in Bi₂Se₃ by over half.", "We haven't compared a gradient at Pt with measurement, so the known error doesn't cover it."], "caution": "Some of these results are doubtful; see the notes after them.", "values": {"sites": {"Rh": {"Vzz_1e21_V_per_m2": null}, "Ir": {"Vzz_1e21_V_per_m2": 4.03, "asymmetry": 0.0, "Vzz_axis": "along c", "isotope": "191Ir", "quadrupole_coupling_size_MHz": 79.5, "highest_NQR_line_MHz": 39.7}, "Pt": {"Vzz_1e21_V_per_m2": 2.37, "asymmetry": 0.0}}}, "structure": {"cell": {"a": 2.719, "c": 26.698}, "sites": [["Rh", "6c", 0, 0, 0.2524], ["Ir", "3a", 0, 0, 0], ["Pt", "3b", 0, 0, 0.5]], "relaxed_in": "r²SCAN", "starting_structure": "a calculated one from the Alexandria database"}, "ground_state": {"method": "r²SCAN", "program": "dft", "energy_above_hull_meV_per_atom": 21, "magnetic_order": "none"}, "notes_on_the_results": {"notes": ["In 10²¹ V/m², Vzz comes out as +0.17 (asymmetry 0.00) at Rh. That isn't given as a value, since it changes much with the k-points.", "By Löwdin's projections in the DFT code, Ir's d orbitals hold 7.80 electrons, and dxy + dx²−y² − (dxz + dyz)/2 − dz² is +0.03, with z along the axis of Vzz. These counts move charge from anions to cations, so they compare only between sites with like neighbours, and to about 0.03 electron. A positive imbalance makes Vzz more positive, but uneven p orbitals, which aren't counted, often outweigh it.", "The gradient at Pt is what is left of large parts that cancel.", "The gradient at Ir is less sure than the known error says.", "At Pt, a coarser mesh of k-points may change the gradient by up to a quarter, or by 0.04 × 10²¹ V/m² where it is small.", "The remaining notes are on the crystal's structure and ground state.", "The crystal lies 21 meV per atom above another structure of this formula, one from our own calculations in space group P4/mmm."]}, "run_times": {"this_property": ["r²SCAN single point with electric field gradients (4 atoms, 21,296 k-points): 2.5 min on 4 vCPUs (Intel Xeon).", "r²SCAN single point with electric field gradients on a coarser k-mesh as a check (4 atoms, 8,192 k-points): 61 s on 4 vCPUs (Intel Xeon).", "r²SCAN single point (4 atoms, 3,456 k-points): 30 s on 4 vCPUs (Intel Xeon).", "Together these used 16 vCPU-minutes."]}}